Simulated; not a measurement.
{"formula": "Mg2SiO4", "space_group": "Cmc2_1", "property": "dielectric response", "method": {"name": "r²SCAN perturbation theory, at 0 K", "program": "dft", "known_error": "In our tests against measurements, in r²SCAN, electronic permittivities of main-group and closed-shell compounds were typically 4% too high (65 crystals), and static ones under 20 were 4% off (85, mostly measured at room temperature)."}, "notes": ["The indices and the reflectance, at normal incidence, hold well below the gap and above the vibrations, and the polarisability is by Clausius and Mossotti's relation. A single permittivity is a mean over directions, and the single index and the reflectance follow from the mean electronic permittivity. The principal indices are listed lowest first, and the birefringence is their spread.", "Tensors have x along a and y in the plane of a and b, and a Born tensor is that of the atom at its site's listed position, with a row for each direction of the field. An element's sites are numbered in the structure's order.", "The listed frequencies are harmonic, at Γ and transverse, with each degenerate set given once. Stability away from Γ wasn't calculated.", "The static permittivity is for a cell that keeps its shape, so it leaves out any part from a piezoelectric strain.", "The remaining notes are on the crystal's structure and ground state.", "The gap in r²SCAN is typically 20 to 30% too narrow, by our tests."], "structure": {"cell": {"a": 2.765, "b": 9.376, "c": 9.366}, "sites": [["Mg", "4a", 0, 0.1091, 0], ["Mg", "4a", 0, 0.3613, 0.169], ["Si", "4a", 0, 0.373, 0.8143], ["O", "4a", 0, 0.0061, 0.253], ["O", "4a", 0, 0.2477, 0.361], ["O", "4a", 0, 0.2946, 0.642], ["O", "4a", 0, 0.4548, 0.9776]], "relaxed_in": "r²SCAN", "starting_structure": "a calculated one from the Materials Project"}, "values": {"static_permittivity": 15.1, "electronic_permittivity": 3.08, "ionic_permittivity": 12.0, "refractive_index": 1.76, "principal_refractive_indices": [1.741, 1.749, 1.778], "birefringence": 0.037, "reflectance_below_the_gap": 0.075, "electronic_polarisability_Å3_per_formula_unit": 5.94, "static_permittivity_tensor": [[16.1, 0, 0], [0, 10.6, 0], [0, 0, 18.4]], "electronic_permittivity_tensor": [[3.16, 0, 0], [0, 3.06, 0], [0, 0, 3.03]], "born_charges_e": [{"site": "Mg1", "mean": 2.17, "tensor": [[2.06, 0, 0], [0, 2.15, 0.01], [0, 0.07, 2.31]]}, {"site": "Mg2", "mean": 2.04, "tensor": [[1.96, 0, 0], [0, 2.21, 0], [0, -0.06, 1.96]]}, {"site": "Si", "mean": 3.64, "tensor": [[4.25, 0, 0], [0, 3.29, 0.17], [0, 0.15, 3.38]]}, {"site": "O1", "mean": -2.06, "tensor": [[-2.38, 0, 0], [0, -2.1, -0.24], [0, -0.24, -1.71]]}, {"site": "O2", "mean": -2.0, "tensor": [[-2.35, 0, 0], [0, -2.01, -0.19], [0, -0.23, -1.64]]}, {"site": "O3", "mean": -1.9, "tensor": [[-1.84, 0, 0], [0, -1.77, -0.18], [0, -0.12, -2.08]]}, {"site": "O4", "mean": -1.89, "tensor": [[-1.69, 0, 0], [0, -1.78, -0.27], [0, -0.26, -2.22]]}], "infrared_active_frequencies_cm-1": [141, 214, 237, 243, 247, 248, 280, 317, 364, 370, 386, 392, 406, 413, 424, 453, 472, 521, 530, 547, 585, 591, 623, 630, 647, 653, 664, 670, 728, 782, 786, 899], "permittivity_that_each_adds": [2.57, 1.13, 0.43, 0.17, 0.35, 0.64, 0.04, 0.0, 3.24, 0.59, 0.45, 0.15, 0.27, 0.49, 0.01, 0.24, 0.01, 0.0, 0.11, 0.05, 0.01, 0.07, 0.04, 0.26, 0.37, 0.07, 0.0, 0.06, 0.02, 0.01, 0.14, 0.01], "other_optical_frequencies_cm-1": [104, 207, 253, 356, 390, 483, 524], "highest_polar_longitudinal_frequency_cm-1": 931}, "measured": ["Measured on Mg2SiO4 (Fd-3m): highest zone-centre phonon 834 cm⁻¹ (Raman).", "Measured on Mg2SiO4 (forsterite): refractive index 1.65 (approximate mean index).", "Measured on Mg2SiO4 (forsterite): refractive index 1.67 (at 589 nm, single value for birefringent crystal).", "Measured on Mg2SiO4 (olivine): refractive index 1.651 (at 589 nm, mean index).", "Measured on Mg2SiO4 (forsterite, Pnma): size of the birefringence 0.035 (at 589 nm).", "Measured on Mg2SiO4 (forsterite, Pnma): size of the birefringence 0.035 (at 589 nm, gamma minus alpha).", "Measured on Mg2SiO4 (forsterite, Pnma): static permittivity 6.2 (at 1 MHz).", "Measured on Mg2SiO4 (Pnma): static permittivity 6 (ceramic, at 1 MHz, bulk density 2.8 g/cm3).", "Measured on Mg2SiO4 (forsterite, Pnma): static permittivity 6.3 (commercial microwave dielectric ceramic)."], "ground_state": {"method": "r²SCAN", "program": "dft", "energy_above_hull_meV_per_atom": 208, "magnetic_order": "none"}, "notes_on_the_results": {"notes": ["Of the 12.0 that the ions add to the mean permittivity, 3.24 comes from the vibration at 364 cm⁻¹ (kinetic energy 65% O, 20% Si and 15% Mg), 2.57 from that at 141 cm⁻¹ (52% O and 39% Mg) and 1.13 from that at 214 cm⁻¹ (77% Mg and 22% O). The polar vibrations' mean frequency, weighted by what each adds and taken over inverse squares, is 232 cm⁻¹.", "The lowest optical vibration's kinetic energy is 46% O, 30% Si and 24% Mg, and the highest one's 53% O and 45% Si.", "The remaining notes are on the crystal's structure and ground state.", "The crystal lies 208 meV per atom above another structure of this formula, a measured one (COD 9014297) in space group Pnma."]}, "run_times": {"this_property": ["r²SCAN DFPT Γ-point phonons, permittivity and Born charges with their ground state (14 atoms, 80 k-points, further k-points of its own for the field's response): 29 s on 16 vCPUs (AMD EPYC)."]}}